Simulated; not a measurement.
{"material": "amorphous SiO₂/largely crystalline HfO₂ with an oxide layer of 75% V and 25% Mg", "family": "dipole layers between amorphous silica and largely crystalline hafnia", "design": {"dopant": "Mg", "codopant": "V", "share": 75}, "added_cations_1e14_per_cm2": {"Mg": 1.81, "V": 5.44}, "method": "Learned potentials made this structure. NEP89 quenched the two films, and PET-MAD relaxed them, and then, with every mass set to 25 u, melted the middle of the stack at 5000 K, held it at 3200 K for 4.5 ps, cooled it to 1400 K in 9 ps and then to 100 K, and relaxed it. r²SCAN at 500 eV (PAW, Γ point, dipole correction) then relaxed it for up to 12 steps, towards 0.12 eV/Å. Atoms tagged 0 stayed where the potentials put them, and those tagged 2 moved as one body. The undoped stacks' and crystalline oxides' values were calculated beforehand in the DFT code, with the same PAW files. A threshold shift is the vacuum step of a blank, which is the same stack with a layer of HfO₂, less this stack's.", "check_against_measurements": "This method missed its check: for six elements, differences between mean shifts were 0.32 V off, where 0.25 was allowed and predicting no change gives 0.44. That supports a large change's direction, and not its size. The other quantities are unchecked. No measured shift was compared for V.", "limits": "There is no silicon channel, gate metal or fixed charge, and the layer was put at the interface by hand. The potentials have no explicit long-range electrostatics. PET-MAD's energies favour large dipoles more than r²SCAN's do, so it probably exaggerates differences between layers. The slab's free faces can set its gap. The melt's height is fixed by an assumed volume for each oxide, which the added thickness mostly repeats.", "note": "This is one small glass. Its step scatters from glass to glass by 0.6 to 1.2 V, depending on the layer, so only the mean of many is a prediction. A state's shares are as the DFT code divides it among the atoms, and another division would give other shares.", "zero_of_the_shifts": "The blank only adds HfO₂ to HfO₂, which should shift nothing, yet its vacuum step lies 0.26 ± 0.05 V from that of the stack with no layer, for an unknown cause. So the zero of these shifts is unsure by about that much, and those from the blank were mostly more negative than the measured ones. This layer's mean shift is negative from the blank and positive from the stack with no layer, so the calculation doesn't show which way it moves a threshold.", "threshold_shift_of_all_cells_V": {"mean": -0.154, "standard_error": 0.07, "cells": 122, "mean_from_the_stack_with_no_layer": 0.121}, "r2SCAN": {"vacuum_step_hafnia_less_silica_eV": -1.705, "slab_gap_eV": 2.308, "highest_filled_state_shares": {"Si": 0.04, "O": 0.94, "Hf": 0.0, "V": 0.01, "Mg": 0.01}, "lowest_empty_state_shares": {"Si": 0.0, "O": 0.27, "Hf": 0.01, "V": 0.71, "Mg": 0.0}, "threshold_shift_V": 0.161, "largest_force_left_eV_per_angstrom": 0.104, "dopants": {"Mg": {"effective_coordination_number": 4.54, "oxygen_bond_angstrom": 2.05, "share_of_its_oxygens_on_Si": 0.5, "share_of_its_oxygens_on_Hf": 0.1}, "V": {"effective_coordination_number": 3.9, "oxygen_bond_angstrom": 1.731, "share_of_its_oxygens_on_Si": 0.12, "share_of_its_oxygens_on_Hf": 0.58}}, "Si_O_Si_bridges": 45, "oxygens_on_one_Si": 6, "O_O_bonds": 0}, "structure_from_the_learned_potentials": {"cell_angstrom": [10.5, 10.5, 29.0], "elements": "Si O Si Si Si O O O O Si O O Si O O O O O Si O O Si O O Si Si O Si O Si O O O O Si O O Si O Si O O O Si Si O Si Si Si O Si O O O Si O O O O O O O O Si O O O O O Si O O Hf O Hf O O O O O O Hf O O O Hf Hf O Hf O O Hf Hf Hf O O Hf O Hf O O Hf Hf Hf O Hf O O O Hf O O Hf Hf Hf O O O O O O Hf O O Hf O O O O O O O O O O Hf O O Hf Hf O O O O O V O O Mg O O O V Mg O O O V O O O O O V O O V O V", "tags": "0000100111000100000111001101100111011011100001101100001110011011110010002212121222122121222221112111211221222211221221211221112222211111121111111111111111111111111111111", "positions_angstrom": [[8.664, 9.329, 5.999], [10.185, 8.838, 5.938], [7.684, 6.596, 5.852], [7.259, 2.282, 8.278], [7.74, 9.609, 12.528], [2.057, 10.131, 5.92], [5.978, 1.662, 7.484], [2.237, 6.161, 11.12], [4.302, 7.698, 11.64], [2.766, 2.349, 8.886], [9.453, 3.037, 5.005], [3.985, 9.291, 7.395], [4.941, 5.082, 6.025], [10.248, 0.302, 9.416], [10.035, 4.465, 7.254], [1.264, 8.725, 7.984], [8.048, 9.364, 7.519], [1.68, 3.224, 8.051], [7.469, 8.053, 8.319], [3.778, 10.421, 11.948], [3.504, 7.381, 9.186], [0.753, 5.491, 11.162], [6.226, 5.941, 5.509], [8.746, 0.332, 5.389], [5.169, 4.398, 8.996], [3.705, 6.592, 10.586], [8.416, 2.32, 7.163], [9.107, 1.089, 10.37], [4.106, 3.198, 9.1], [5.539, 1.998, 5.939], [4.389, 0.881, 5.668], [7.212, 2.061, 13.852], [10.481, 8.41, 10.283], [7.786, 1.339, 9.448], [3.386, 0.126, 6.71], [2.405, 1.83, 10.409], [0.586, 4.777, 9.734], [2.026, 5.938, 5.873], [6.19, 9.431, 12.197], [4.796, 9.248, 11.45], [6.666, 3.708, 8.915], [6.88, 1.986, 5.016], [7.811, 8.13, 5.251], [4.512, 8.522, 8.697], [0.859, 4.606, 8.168], [9.542, 2.394, 11.141], [2.429, 0.397, 11.169], [1.22, 8.806, 6.362], [0.021, 5.103, 13.991], [4.788, 5.393, 10.262], [9.922, 4.499, 5.625], [8.8, 5.603, 5.23], [1.813, 5.718, 7.474], [5.887, 7.891, 8.178], [9.201, 7.696, 10.919], [0.077, 1.933, 13.892], [6.83, 7.129, 18.419], [4.932, 5.23, 7.629], [3.539, 5.602, 5.407], [2.137, 9.788, 10.047], [1.24, 0.226, 12.28], [0.9, 5.006, 5.109], [4.963, 9.537, 9.87], [0.721, 9.475, 9.34], [7.981, 7.875, 9.853], [8.628, 8.223, 12.363], [4.967, 3.49, 5.715], [1.839, 7.519, 5.62], [8.515, 0.084, 11.528], [8.409, 1.913, 5.592], [7.998, 6.759, 7.467], [3.024, 1.074, 7.953], [6.346, 5.242, 22.469], [7.457, 3.492, 22.178], [4.857, 0.051, 19.89], [10.179, 10.49, 21.981], [3.589, 1.79, 19.803], [7.788, 1.743, 23.992], [8.892, 8.706, 19.687], [4.979, 1.74, 23.944], [10.178, 3.485, 21.977], [3.681, 10.489, 23.567], [0.716, 1.45, 16.762], [2.209, 10.489, 22.175], [7.459, 10.494, 22.179], [2.108, 8.6, 18.177], [1.094, 1.739, 22.458], [0.656, 7.044, 18.138], [1.096, 8.739, 22.46], [2.537, 8.74, 23.99], [2.536, 1.742, 23.984], [8.933, 3.489, 23.566], [1.096, 5.238, 22.459], [9.92, 3.581, 19.806], [0.245, 9.895, 14.939], [3.34, 3.671, 18.147], [6.346, 8.744, 22.467], [8.589, 3.376, 18.22], [10.192, 6.948, 19.915], [5.331, 0.094, 15.158], [4.93, 10.492, 21.984], [5.231, 6.899, 19.836], [0.52, 5.283, 16.924], [8.933, 10.492, 23.567], [7.79, 5.24, 23.995], [2.097, 2.085, 18.346], [10.231, 1.74, 23.937], [4.98, 5.241, 23.943], [2.208, 6.989, 22.177], [6.343, 1.743, 22.468], [0.748, 4.703, 12.589], [2.655, 0.869, 14.564], [3.682, 6.988, 23.569], [3.679, 3.489, 23.568], [10.093, 10.488, 19.832], [10.176, 6.988, 21.977], [4.98, 8.739, 23.94], [8.984, 5.734, 16.825], [2.536, 5.239, 23.989], [3.77, 5.292, 19.886], [6.106, 1.745, 20.353], [8.936, 6.99, 23.568], [7.79, 8.746, 23.994], [0.878, 1.757, 20.027], [4.724, 3.471, 19.863], [6.264, 5.191, 20.282], [4.928, 6.99, 21.984], [10.231, 5.238, 23.934], [4.928, 3.49, 21.985], [2.208, 3.491, 22.172], [10.232, 8.735, 23.936], [6.927, 4.666, 15.972], [0.888, 8.704, 20.339], [5.847, 8.754, 20.384], [3.027, 9.201, 16.375], [7.69, 8.92, 18.13], [5.143, 5.559, 17.555], [7.458, 6.993, 22.184], [7.382, 1.789, 18.663], [7.31, 5.029, 18.13], [2.468, 5.85, 16.726], [8.86, 5.449, 19.528], [8.896, 1.046, 15.676], [0.72, 5.232, 20.413], [3.615, 7.289, 18.642], [7.061, 0.957, 15.057], [6.093, 3.375, 18.426], [9.819, 6.265, 11.295], [9.158, 8.298, 14.709], [7.53, 6.995, 14.804], [0.721, 4.326, 15.223], [8.844, 1.75, 20.164], [1.02, 0.62, 13.964], [8.971, 2.724, 12.942], [8.948, 4.507, 13.889], [8.866, 0.373, 18.131], [0.744, 3.74, 18.194], [10.009, 0.247, 16.602], [6.299, 10.414, 18.415], [8.92, 8.937, 16.589], [7.872, 9.912, 14.105], [6.823, 1.723, 16.512], [10.267, 6.599, 14.553], [3.567, 5.477, 17.983], [3.568, 1.198, 17.081], [0.662, 10.007, 18.144], [3.72, 0.153, 15.791], [3.227, 9.782, 19.234], [8.122, 5.536, 15.242]]}, "structure_after_r2SCAN": {"cell_angstrom": [10.5, 10.5, 29.0], "elements": "Si O Si Si Si O O O O Si O O Si O O O O O Si O O Si O O Si Si O Si O Si O O O O Si O O Si O Si O O O Si Si O Si Si Si O Si O O O Si O O O O O O O O Si O O O O O Si O O Hf O Hf O O O O O O Hf O O O Hf Hf O Hf O O Hf Hf Hf O O Hf O Hf O O Hf Hf Hf O Hf O O O Hf O O Hf Hf Hf O O O O O O Hf O O Hf O O O O O O O O O O Hf O O Hf Hf O O O O O V O O Mg O O O V Mg O O O V O O O O O V O O V O V", "tags": "0000100111000100000111001101100111011011100001101100001110011011110010002212121222122121222221112111211221222211221221211221112222211111121111111111111111111111111111111", "positions_angstrom": [[8.664, 9.329, 5.999], [10.185, 8.838, 5.938], [7.684, 6.596, 5.852], [7.259, 2.282, 8.278], [7.814, 9.592, 12.528], [2.057, 10.131, 5.92], [5.978, 1.662, 7.484], [2.281, 6.162, 11.105], [4.337, 7.712, 11.646], [2.775, 2.355, 8.878], [9.453, 3.037, 5.005], [3.985, 9.291, 7.395], [4.941, 5.082, 6.025], [10.273, 0.283, 9.412], [10.035, 4.465, 7.254], [1.264, 8.725, 7.984], [8.048, 9.364, 7.519], [1.68, 3.224, 8.051], [7.469, 8.053, 8.319], [3.852, 10.446, 11.921], [3.516, 7.382, 9.195], [0.803, 5.488, 11.148], [6.226, 5.941, 5.509], [8.746, 0.332, 5.389], [5.178, 4.403, 8.994], [3.747, 6.601, 10.593], [8.416, 2.32, 7.163], [9.136, 1.083, 10.352], [4.106, 3.213, 9.104], [5.539, 1.998, 5.939], [4.389, 0.881, 5.668], [7.373, 2.031, 13.816], [10.513, 8.382, 10.267], [7.804, 1.333, 9.441], [3.386, 0.126, 6.71], [2.429, 1.817, 10.397], [0.594, 4.791, 9.724], [2.026, 5.938, 5.873], [6.253, 9.427, 12.211], [4.86, 9.253, 11.452], [6.669, 3.703, 8.919], [6.88, 1.986, 5.016], [7.811, 8.13, 5.251], [4.512, 8.522, 8.697], [0.859, 4.606, 8.168], [9.609, 2.387, 11.1], [2.49, 0.383, 11.145], [1.22, 8.806, 6.362], [0.225, 5.065, 13.973], [4.831, 5.406, 10.265], [9.922, 4.499, 5.625], [8.8, 5.603, 5.23], [1.813, 5.718, 7.474], [5.887, 7.891, 8.178], [9.236, 7.668, 10.902], [0.225, 1.922, 13.885], [7.168, 7.091, 18.395], [4.932, 5.23, 7.629], [3.539, 5.602, 5.407], [2.172, 9.76, 10.046], [1.312, 0.201, 12.263], [0.9, 5.006, 5.109], [5.001, 9.525, 9.868], [0.748, 9.464, 9.344], [8.006, 7.853, 9.845], [8.686, 8.21, 12.342], [4.967, 3.49, 5.715], [1.839, 7.519, 5.62], [8.562, 0.09, 11.532], [8.409, 1.913, 5.592], [7.998, 6.759, 7.467], [3.024, 1.074, 7.953], [6.734, 5.202, 22.415], [7.846, 3.452, 22.124], [5.193, 0.02, 19.844], [10.567, 10.449, 21.927], [3.931, 1.752, 19.741], [8.176, 1.702, 23.938], [9.244, 8.668, 19.669], [5.367, 1.699, 23.89], [10.566, 3.444, 21.922], [4.07, 10.449, 23.513], [0.932, 1.42, 16.708], [2.598, 10.448, 22.121], [7.847, 10.454, 22.125], [2.403, 8.587, 18.17], [1.482, 1.699, 22.404], [0.951, 7.008, 18.069], [1.484, 8.699, 22.406], [2.925, 8.7, 23.936], [2.925, 1.702, 23.929], [9.322, 3.449, 23.511], [1.484, 5.198, 22.404], [10.261, 3.556, 19.763], [0.434, 9.85, 14.892], [3.644, 3.652, 18.152], [6.735, 8.703, 22.413], [8.895, 3.352, 18.209], [10.536, 6.905, 19.867], [5.524, 0.093, 15.109], [5.318, 10.452, 21.93], [5.554, 6.863, 19.782], [0.81, 5.259, 16.873], [9.321, 10.451, 23.513], [8.178, 5.2, 23.94], [2.411, 2.055, 18.299], [10.619, 1.7, 23.883], [5.368, 5.2, 23.889], [2.596, 6.949, 22.122], [6.731, 1.702, 22.414], [0.866, 4.658, 12.538], [2.823, 0.85, 14.514], [4.07, 6.948, 23.514], [4.068, 3.449, 23.513], [10.425, 10.453, 19.785], [10.565, 6.948, 21.923], [5.368, 8.699, 23.886], [9.257, 5.67, 16.781], [2.925, 5.199, 23.935], [4.096, 5.26, 19.89], [6.447, 1.708, 20.309], [9.324, 6.949, 23.514], [8.178, 8.705, 23.94], [1.235, 1.714, 19.975], [5.042, 3.438, 19.825], [6.61, 5.159, 20.218], [5.317, 6.949, 21.93], [10.62, 5.197, 23.879], [5.317, 3.449, 21.931], [2.597, 3.451, 22.118], [10.62, 8.694, 23.882], [7.15, 4.639, 15.991], [1.276, 8.653, 20.26], [6.208, 8.718, 20.321], [3.272, 9.189, 16.345], [7.994, 8.892, 18.142], [5.444, 5.568, 17.591], [7.846, 6.953, 22.13], [7.699, 1.766, 18.624], [7.615, 4.997, 18.12], [2.78, 5.775, 16.698], [9.213, 5.417, 19.497], [9.088, 0.971, 15.642], [1.083, 5.193, 20.355], [3.885, 7.256, 18.655], [7.247, 0.937, 15.033], [6.396, 3.337, 18.385], [9.868, 6.25, 11.309], [9.35, 8.272, 14.686], [7.753, 6.952, 14.786], [0.995, 4.31, 15.172], [9.193, 1.705, 20.124], [1.174, 0.609, 13.945], [9.109, 2.694, 12.92], [9.157, 4.452, 13.916], [9.161, 0.322, 18.115], [1.047, 3.708, 18.125], [10.237, 0.216, 16.561], [6.599, 10.392, 18.366], [9.179, 8.876, 16.584], [8.011, 9.876, 14.104], [7.078, 1.716, 16.49], [10.482, 6.565, 14.521], [3.857, 5.454, 17.987], [3.816, 1.207, 17.0], [0.954, 9.98, 18.083], [3.917, 0.145, 15.72], [3.562, 9.788, 19.148], [8.339, 5.497, 15.238]]}, "run_times": ["melt and quench of 2 cells with the learned potential PET-MAD, 64 runs (169 atoms): 4,422 to 5,879 s each on 4 vCPUs (AMD EPYC).", "r²SCAN relaxation, 128 runs (169 atoms): 109 to 1,428 s each on 16 vCPUs (AMD EPYC, Intel Xeon).", "HSE06 single point, 4 runs (169 atoms): 686 to 1,022 s each on 16 vCPUs (AMD EPYC)."]}